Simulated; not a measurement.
{"formula": "NaAc2OsO6", "space_group": "P2_1/c", "property": "relaxed structure and formation energy", "method": {"name": "r²SCAN", "program": "dft", "known_error": "On oxides and halides in our tests, it missed measured formation enthalpies by 0.07 eV per atom and volumes by 1% on average."}, "notes": ["A learned potential took the relaxation's first steps, and DFT finished it. No distortion of lower symmetry was looked for, except any that an order of spins or orbitals brings, so the crystal may be unstable against one.", "The values with spin–orbit coupling rest on a further run, with no atom moved and the spins started along c. All the others leave it out.", "The hull is built from a list of measured and predicted phases of these elements, in the same method. Most of those were relaxed by a learned potential and then loosely by DFT, which in a few left the potential's cell as it was.", "In our tests the cohesive energies of 22 transition metals missed by 0.4 eV per atom on average, and a compound carries its elements' errors in proportion.", "A label such as O1 counts that element's sites, in the structure's order.", "The formation energy is relative to bcc Na, fcc Ac, hcp Os and O₂ molecules.", "Our list of phases has no other structure of this formula, so none was compared.", "Actinium has no stable isotope, so this crystal is radioactive.", "Its gap is called direct or indirect in the zone of the magnetic cell, which is twice as large as the crystal's primitive cell and folds its bands.", "With spin–orbit coupling a gap in r²SCAN is usually too narrow, so it needn't be nearer the real one than the gap without.", "The magnetic orders were compared without spin–orbit coupling, which is strong on Os, and can change which is lowest.", "r²SCAN can choose the wrong magnetic order, or give one to a crystal that really has none."], "caution": "Some of these results are doubtful; see the notes after them.", "values": {"formation_energy_eV_per_atom": -2.652, "energy_above_hull_meV_per_atom": 0, "cohesive_energy_eV_per_atom": 5.98, "band_gap_eV": 1.35, "gap_is_direct": true, "least_direct_gap_eV": 1.35, "density_g_per_cm3": 9.0, "volume_Å3_per_atom": 14.08, "magnetic_order": "antiferromagnetic", "kind_of_order_is_decided_in_this_method": true, "net_moment_μB_per_formula_unit": 0.0, "formation_energy_with_spin_orbit_eV_per_atom": -2.649, "band_gap_with_spin_orbit_eV": 1.23, "dimensions_of_bonding": 3, "is_polar": false, "nearest_neighbours_Å": {"Os–O": 1.97, "Na–O": 2.26, "Ac–O": 2.5}, "neighbours": {"Na": "6 O (2 at 2.26, 2 at 2.30 and 2 at 2.31 Å) [NaO₆ octahedron]", "Ac": "8 O at 2.50 to 2.89 Å [1 more O at 3.35 Å]", "Os": "6 O (4 at 1.97 and 2 at 1.98 Å) [OsO₆ octahedron]", "O1": "1 Os at 1.97 Å, 1 Na at 2.30 Å and 3 Ac (1 at 2.53, 1 at 2.78 and 1 at 2.85 Å)", "O2": "1 Os at 1.98 Å, 1 Na at 2.31 Å and 3 Ac (1 at 2.54, 1 at 2.76 and 1 at 2.89 Å)", "O3": "1 Os at 1.97 Å, 1 Na at 2.26 Å and 2 Ac at 2.50 and 2.57 Å"}, "shortest_distances_of_other_pairs_Å": {"Na–Ac": 3.36, "Ac–Os": 3.37}, "lowest_mixture_of_other_formulas": [{"formula": "Ac2OsO5", "space_group": "I4/m", "share_of_atoms": 0.427, "formation_energy_eV_per_atom": -2.828, "structure_is_by_analogy": true}, {"formula": "Na5OsO6", "space_group": "C2/m", "share_of_atoms": 0.24, "formation_energy_eV_per_atom": -1.619, "structure_is_from": "the Materials Project"}, {"formula": "Ac3Os2O10", "space_group": "C2/m", "share_of_atoms": 0.2, "formation_energy_eV_per_atom": -2.552, "structure_is_by_analogy": true}, {"formula": "Ac2O3", "space_group": "P-3m1", "share_of_atoms": 0.133, "formation_energy_eV_per_atom": -3.6, "structure_is_from": "the Materials Project"}], "energy_above_that_mixture_meV_per_atom": -67}, "structure": {"cell": {"a": 5.771, "b": 5.951, "c": 10.022, "beta": 125.08}, "sites": [["Na", "2a", 0, 0, 0], ["Ac", "4e", 0.2387, 0.0514, 0.749], ["Os", "2d", 0.5, 0, 0.5], ["O", "4e", 0.1818, 0.1857, 0.4585], ["O", "4e", 0.2692, 0.7266, 0.4512], ["O", "4e", 0.3538, 0.0276, 0.2685]], "relaxed_in": "r²SCAN", "before_relaxation": {"source": "a calculated one from the Alexandria database", "space_group": "P2_1/c", "cell": {"a": 5.789, "b": 6.093, "c": 10.057, "beta": 124.83}, "sites": [["Na", "2a", 0, 0, 0], ["Ac", "4e", 0.2348, 0.0609, 0.7483], ["Os", "2d", 0.5, 0, 0.5], ["O", "4e", 0.1733, 0.1786, 0.4555], ["O", "4e", 0.2712, 0.7253, 0.4446], ["O", "4e", 0.365, 0.0358, 0.2693]]}}, "notes_on_the_results": {"notes": ["Through its 6 O, Na shares faces with 2 Ac, edges with 4 Ac, and corners with 2 Ac and 6 Os. Through its 8 O, Ac shares faces with 1 Na and 1 Os, edges with 2 Na, 4 Ac and 2 Os, and corners with 1 Na, 6 Ac and 1 Os. Through its 6 O, Os shares faces with 2 Ac, edges with 4 Ac, and corners with 6 Na and 2 Ac.", "The relaxed crystal is itself among the listed phases, one built by analogy with a form of NaLa₂OsO₆.", "Its band edges weren't searched for again with spin–orbit coupling, so its gap with that may be too wide.", "Without a U, the gap in r²SCAN of a compound with moments on an open d shell can be several times too narrow."]}, "run_times": {"relaxation_and_ground_state": ["The learned potential PET-MAD, first guess at the structure, which DFT may not use (20 atoms): 11 s on 4 vCPUs (AMD EPYC).", "r²SCAN single point, 5 runs (20 atoms): from 24 s (36 k-points, light settings) to 82 s (36 k-points, spin-polarised) on 4 vCPUs (Intel Xeon), summing to 4.6 min.", "r²SCAN single point, 10 runs (spin-polarised): from 9 s (20 atoms, 36 k-points, light settings) to 76 s (40 atoms, 80 k-points) on 16 vCPUs, summing to 5.0 min.", "r²SCAN relaxation (20 atoms, 36 k-points, spin-polarised, 8 steps): 97 s on 16 vCPUs (Intel Xeon).", "r²SCAN single point with band energies, 3 runs (40 atoms, spin-polarised): from 89 s (18 k-points, bands at 11 k-points) to 3.6 min (80 k-points, bands at 38 k-points) on 16 vCPUs (Intel Xeon), summing to 8.7 min.", "r²SCAN+SOC single point with band energies (40 atoms, 18 k-points, bands at 11 k-points): 15 min on 16 vCPUs (Intel Xeon).", "Together these used 8.5 vCPU-hours."]}}